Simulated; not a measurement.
{"formula": "Rh3S8", "space_group": "R-3", "property": "orbital make-up of the electronic states", "method": {"name": "r²SCAN, with Löwdin's projections of the states", "program": "our DFT code", "known_error": "In our tests on 61 crystals, our DFT code and VASP agreed within 0.05 eV on a centre and 1 point on a share nine times in ten, but another choice of orbitals often changes a share by 10 to 60% of itself, and typically moves a centre by 0.1 eV, or by 0.3 for an early metal's d and 0.7 for a metal's p."}, "notes": ["Our DFT code projects the states on free atoms' orbitals, made orthogonal by Löwdin's method, and our own script averages over energy, so counts and shares are approximate.", "A shell's centre is the mean energy of the middle 80% of its filled states, over all its element's atoms, and its marks are the means around their 10% and 90% points. Its count includes its share of the bonds, so a formally empty shell has one too.", "Energies are from the Fermi level, and states are counted down to −12 eV, or −17 for S 3p. A shell may have gaps between its marks, so its centre is a mean and needn't be a level. Weight in a distant band can pull a mark far out, and the centre too.", "Densities of states are of both spins, and are converged to about 5%, except beside narrow peaks and in dips. Those at the Fermi level are averaged over about 0.1 eV, so beside a steep edge they take in its tail.", "The rest of the states lies in shells that aren't named, such as most elements' outer s, or in no orbital, as between the atoms. Most metals' empty p shells aren't projected on, so their neighbours' counts and shares take in part of that weight."], "structure": {"cell": {"a": 8.088, "c": 9.735}, "sites": [["Rh", "9d", 0.5, 0, 0.5], ["S", "6c", 0, 0, 0.1114], ["S", "18f", 0.0267, 0.2652, 0.3696]], "relaxed_in": "r²SCAN", "starting_structure": "a calculated one from the Alexandria database"}, "values": {"filled_shells": {"Rh 4d": {"electrons_per_atom": 7.9, "centre_eV": -3.87, "lower_mark_eV": -6.8, "upper_mark_eV": -2.1}, "S 3p": {"electrons_per_atom": 4.2, "centre_eV": -5.29, "lower_mark_eV": -8.6, "upper_mark_eV": -2.0}}, "states_at_the_fermi_level_per_eV_per_atom": 0.41, "mean_states_per_eV_per_atom_in_ranges_from_the_fermi_level": {"−1.5 to 0 eV": 0.2, "−0.3 to 0 eV": 0.25, "0 to 0.3 eV": 0.42, "0 to 1.5 eV": 0.6}, "shares_at_the_fermi_level_percent": {"Rh 4d": 52, "S 3p": 35, "the rest": 12}, "states_at_the_fermi_level_per_eV_per_atom_of_its_element": {"Rh 4d": 0.78, "S 3p": 0.2}}, "ground_state": {"method": "r²SCAN", "program": "our DFT code", "energy_above_hull_meV_per_atom": 0, "magnetic_order": "none"}, "notes_on_the_results": {"notes": ["Within 1.5 eV of the Fermi level the density of states, per eV and atom and averaged over about 0.1 eV, is highest (0.79) at +0.75 eV. It stays above half of that from +0.33 to +1.38 eV. Unaveraged, it is under 0.002, as in a gap or a very light band, from about −0.88 to −0.63 eV."]}, "run_times": {"this_property": ["Our DFT code, r²SCAN single point with density of states (11 atoms, 6×6×6 k-mesh, 12×12×12 k-mesh for the density of states): 20 s on 16 vCPUs (AMD EPYC)."]}}